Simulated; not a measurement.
{"series": "The Ge–Ni system: Hall coefficients", "what_changes": "the structure, and the share of Ni where the formulas differ", "about": "These values are gathered from the members' own records, and the series may have further members that aren't given here. A pair of members is compared in the methods that have both. The methods disagree on it if two put it in opposite orders, each by more than any stated margin, and it's otherwise too close to tell if one is within that margin. Signs are counted likewise. A percentage is null where the mean size is within the margin. Agreement between methods doesn't show that they're right.", "quantities": [{"quantity": "the mean weak-field Hall coefficient at 295 K, for equal mean free paths, in 1e-10 m³/C", "methods_and_checks": ["Plane-wave PAW DFT, on perfect crystals at zero pressure, some of which may really be disordered, or stable only at another pressure or temperature. The main method is r²SCAN. Every method takes the main one's 0 K lattice. The transport is semiclassical, and the scattering isn't calculated: all states are assumed to have equal paths. The mean is a third of the Hall tensor's trace, and is negative for electrons. Our Hall coefficients missed their lab check, which was fixed beforehand for equal paths. In 15 nonmagnetic compounds at room temperature, two of them silicides and none an aluminide, the main method's differed from the measured ones by a median 59%, with one sign wrong, and 5 of 14 elements' signs were wrong too. For equal times the compounds' differed by 57%, with no sign wrong. With the phonons' own scattering they differed by 39%, with no sign wrong, in the 14 that gave a value. Most of the measurements are of films or were read off figures, and three doubtful ones were left out. Other studies of three of our worst misses, which we looked for only afterwards, differ from those used by up to tenfold and lie nearer to ours, so these figures may overstate our errors up to twofold."], "members": [{"member": "NiGe2 (Cmce)", "note": "In HSE06 the program warned of a possible lower state, with a gap or unpaired spins, though true metals can get that warning too. None was searched for. In r²SCAN its bands' parts of the mean Hall coefficient for equal paths nearly cancel, so unequal scattering could change even its sign.", "r²SCAN": 0.466, "PBEsol": 0.625, "LAK": 0.208, "HSE06": 0.662, "r²SCAN with spin–orbit coupling": 0.471}, {"member": "Ni5Ge3 (C2/c)", "note": "In HSE06 the program warned of a possible lower state, with a gap or unpaired spins, though true metals can get that warning too. None was searched for. In r²SCAN its bands' parts of the mean Hall coefficient for equal paths nearly cancel, so unequal scattering could change even its sign.", "r²SCAN": 0.561, "PBEsol": 0.567, "LAK": 0.602, "HSE06": 1.17, "r²SCAN with spin–orbit coupling": 0.626}, {"member": "Ni2Ge (P6_3/mmc)", "note": "In HSE06 the program warned of a possible lower state, with a gap or unpaired spins, though true metals can get that warning too. None was searched for. Its lattice has imaginary harmonic phonons at 295 K in r²SCAN, of up to 5.2i meV. Whether the real crystal keeps this structure wasn't calculated.", "r²SCAN": 0.68, "PBEsol": 0.614, "LAK": 0.723, "HSE06": 0.836, "r²SCAN with spin–orbit coupling": 0.71}, {"member": "Ni2Ge (Pnma)", "note": "In HSE06 the program warned of a possible lower state, with a gap or unpaired spins, though true metals can get that warning too. None was searched for. The mean Hall coefficient's sign depends on the scattering: r²SCAN's for equal paths is the opposite of that for equal times, and so may be wrong.", "r²SCAN": -0.782, "PBEsol": -0.764, "LAK": -0.81, "HSE06": -1.05, "r²SCAN with spin–orbit coupling": -0.727}, {"member": "Ni3Ge (Pm-3m)", "note": "In HSE06 the program warned of a possible lower state, with a gap or unpaired spins, though true metals can get that warning too. None was searched for. The mean Hall coefficient's sign depends on the scattering: r²SCAN's for equal paths is the opposite of that for equal times and the phonons' own scattering in r²SCAN, PBEsol and RPBE, and so may be wrong. In r²SCAN its bands' parts of the mean Hall coefficient for equal paths nearly cancel, so unequal scattering could change even its sign.", "r²SCAN": 0.9, "PBEsol": 1.13, "LAK": 0.534, "HSE06": 1.11, "r²SCAN with spin–orbit coupling": 0.898}], "agreement": {"margin": 0.05, "all methods": {"on_each_member's_sign": {"agree": 5, "disagree": 0}, "on_each_pair's_order": {"agree": 5, "disagree": 4, "too_close_to_tell": 1}}, "PBEsol against r²SCAN": {"on_each_member's_sign": {"agree": 5, "disagree": 0}, "on_each_pair's_order": {"agree": 7, "disagree": 1, "too_close_to_tell": 2}, "mean_difference": 0.0694, "mean_absolute_difference_as_percent_of_the_mean_size": 14.1, "mean_absolute_difference_in_changes_between_members_as_percent_of_their_mean_size": 20.8}, "LAK against r²SCAN": {"on_each_member's_sign": {"agree": 5, "disagree": 0}, "on_each_pair's_order": {"agree": 8, "disagree": 2}, "mean_difference": -0.114, "mean_absolute_difference_as_percent_of_the_mean_size": 21.7, "mean_absolute_difference_in_changes_between_members_as_percent_of_their_mean_size": 31.2}, "HSE06 against r²SCAN": {"on_each_member's_sign": {"agree": 5, "disagree": 0}, "on_each_pair's_order": {"agree": 8, "disagree": 2}, "mean_difference": 0.181, "mean_absolute_difference_as_percent_of_the_mean_size": 42.5, "mean_absolute_difference_in_changes_between_members_as_percent_of_their_mean_size": 50.5}, "r²SCAN with spin–orbit coupling against r²SCAN": {"on_each_member's_sign": {"agree": 5, "disagree": 0}, "on_each_pair's_order": {"agree": 10, "disagree": 0}, "mean_difference": 0.0306, "mean_absolute_difference_as_percent_of_the_mean_size": 4.6, "mean_absolute_difference_in_changes_between_members_as_percent_of_their_mean_size": 5.1}}}, {"quantity": "the mean weak-field Hall coefficient at 295 K, for equal relaxation times, in 1e-10 m³/C", "methods_and_checks": ["Plane-wave PAW DFT, on perfect crystals at zero pressure, some of which may really be disordered, or stable only at another pressure or temperature. The main method is r²SCAN. Every method takes the main one's 0 K lattice. The transport is semiclassical, and the scattering isn't calculated: all states are assumed to have equal times. The mean is a third of the Hall tensor's trace, and is negative for electrons. Our Hall coefficients missed their lab check, which was fixed beforehand for equal paths. In 15 nonmagnetic compounds at room temperature, two of them silicides and none an aluminide, the main method's differed from the measured ones by a median 59%, with one sign wrong, and 5 of 14 elements' signs were wrong too. For equal times the compounds' differed by 57%, with no sign wrong. With the phonons' own scattering they differed by 39%, with no sign wrong, in the 14 that gave a value. Most of the measurements are of films or were read off figures, and three doubtful ones were left out. Other studies of three of our worst misses, which we looked for only afterwards, differ from those used by up to tenfold and lie nearer to ours, so these figures may overstate our errors up to twofold."], "members": [{"member": "NiGe2 (Cmce)", "note": "In HSE06 the program warned of a possible lower state, with a gap or unpaired spins, though true metals can get that warning too. None was searched for. In r²SCAN its bands' parts of the mean Hall coefficient for equal paths nearly cancel, so unequal scattering could change even its sign.", "r²SCAN": 0.353, "PBEsol": 0.361, "LAK": 0.398, "HSE06": 0.457, "r²SCAN with spin–orbit coupling": 0.355}, {"member": "Ni5Ge3 (C2/c)", "note": "In HSE06 the program warned of a possible lower state, with a gap or unpaired spins, though true metals can get that warning too. None was searched for. In r²SCAN its bands' parts of the mean Hall coefficient for equal paths nearly cancel, so unequal scattering could change even its sign.", "r²SCAN": 0.658, "PBEsol": 0.598, "LAK": 0.785, "HSE06": 0.811, "r²SCAN with spin–orbit coupling": 0.768}, {"member": "Ni2Ge (P6_3/mmc)", "note": "In HSE06 the program warned of a possible lower state, with a gap or unpaired spins, though true metals can get that warning too. None was searched for. Its lattice has imaginary harmonic phonons at 295 K in r²SCAN, of up to 5.2i meV. Whether the real crystal keeps this structure wasn't calculated.", "r²SCAN": 0.85, "PBEsol": 0.83, "LAK": 0.892, "HSE06": 0.889, "r²SCAN with spin–orbit coupling": 0.934}, {"member": "Ni2Ge (Pnma)", "note": "In HSE06 the program warned of a possible lower state, with a gap or unpaired spins, though true metals can get that warning too. None was searched for. The mean Hall coefficient's sign depends on the scattering: r²SCAN's for equal paths is the opposite of that for equal times, and so may be wrong.", "r²SCAN": 0.338, "PBEsol": 0.357, "LAK": 0.333, "HSE06": 0.135, "r²SCAN with spin–orbit coupling": 0.36}, {"member": "Ni3Ge (Pm-3m)", "note": "In HSE06 the program warned of a possible lower state, with a gap or unpaired spins, though true metals can get that warning too. None was searched for. The mean Hall coefficient's sign depends on the scattering: r²SCAN's for equal paths is the opposite of that for equal times and the phonons' own scattering in r²SCAN, PBEsol and RPBE, and so may be wrong. In r²SCAN its bands' parts of the mean Hall coefficient for equal paths nearly cancel, so unequal scattering could change even its sign.", "r²SCAN": -8.86, "PBEsol": -10.2, "LAK": -7.35, "HSE06": -18.1, "r²SCAN with spin–orbit coupling": -8.84}], "agreement": {"margin": 0.05, "all methods": {"on_each_member's_sign": {"agree": 5, "disagree": 0}, "on_each_pair's_order": {"agree": 9, "disagree": 0, "too_close_to_tell": 1}}, "PBEsol against r²SCAN": {"on_each_member's_sign": {"agree": 5, "disagree": 0}, "on_each_pair's_order": {"agree": 9, "disagree": 0, "too_close_to_tell": 1}, "mean_difference": -0.279, "mean_absolute_difference_as_percent_of_the_mean_size": 13.1, "mean_absolute_difference_in_changes_between_members_as_percent_of_their_mean_size": 14.1}, "LAK against r²SCAN": {"on_each_member's_sign": {"agree": 5, "disagree": 0}, "on_each_pair's_order": {"agree": 9, "disagree": 0, "too_close_to_tell": 1}, "mean_difference": 0.344, "mean_absolute_difference_as_percent_of_the_mean_size": 15.6, "mean_absolute_difference_in_changes_between_members_as_percent_of_their_mean_size": 15.8}, "HSE06 against r²SCAN": {"on_each_member's_sign": {"agree": 5, "disagree": 0}, "on_each_pair's_order": {"agree": 9, "disagree": 0, "too_close_to_tell": 1}, "mean_difference": -1.83, "mean_absolute_difference_as_percent_of_the_mean_size": 88.1, "mean_absolute_difference_in_changes_between_members_as_percent_of_their_mean_size": 96.7}, "r²SCAN with spin–orbit coupling against r²SCAN": {"on_each_member's_sign": {"agree": 5, "disagree": 0}, "on_each_pair's_order": {"agree": 9, "disagree": 0, "too_close_to_tell": 1}, "mean_difference": 0.0476, "mean_absolute_difference_as_percent_of_the_mean_size": 2.2, "mean_absolute_difference_in_changes_between_members_as_percent_of_their_mean_size": 1.4}}}, {"quantity": "the transverse magnetoresistance at 295 K, in 10 T and for a path of 10 nm, in %", "methods_and_checks": ["Plane-wave PAW DFT, on perfect crystals at zero pressure, some of which may really be disordered, or stable only at another pressure or temperature. The main method is r²SCAN. Every method takes the main one's 0 K lattice. The transport is semiclassical, and the scattering isn't calculated: all states are assumed to have equal paths. It's a mean over three axes at right angles, and has no lab check."], "members": [{"member": "NiGe2 (Cmce)", "note": "In HSE06 the program warned of a possible lower state, with a gap or unpaired spins, though true metals can get that warning too. None was searched for.", "r²SCAN": 2.3, "PBEsol": 2.4, "LAK": 2.2, "HSE06": 2.3, "r²SCAN with spin–orbit coupling": 2.5}, {"member": "Ni5Ge3 (C2/c)", "note": "In HSE06 the program warned of a possible lower state, with a gap or unpaired spins, though true metals can get that warning too. None was searched for.", "r²SCAN": 4.2, "PBEsol": 4.2, "LAK": 4.0, "HSE06": 4.1, "r²SCAN with spin–orbit coupling": 3.9}, {"member": "Ni2Ge (P6_3/mmc)", "note": "In HSE06 the program warned of a possible lower state, with a gap or unpaired spins, though true metals can get that warning too. None was searched for. Its lattice has imaginary harmonic phonons at 295 K in r²SCAN, of up to 5.2i meV. Whether the real crystal keeps this structure wasn't calculated.", "r²SCAN": 0.74, "PBEsol": 0.72, "LAK": 0.76, "HSE06": 0.73, "r²SCAN with spin–orbit coupling": 0.83}, {"member": "Ni2Ge (Pnma)", "note": "In HSE06 the program warned of a possible lower state, with a gap or unpaired spins, though true metals can get that warning too. None was searched for.", "r²SCAN": 1.2, "PBEsol": 1.2, "LAK": 1.1, "HSE06": 1.2, "r²SCAN with spin–orbit coupling": 1.7}, {"member": "Ni3Ge (Pm-3m)", "note": "In HSE06 the program warned of a possible lower state, with a gap or unpaired spins, though true metals can get that warning too. None was searched for.", "r²SCAN": 0.79, "PBEsol": 0.85, "LAK": 0.7, "HSE06": 1.1, "r²SCAN with spin–orbit coupling": 0.74}], "agreement": {"margin": 0.01, "all methods": {"on_each_member's_sign": {"agree": 5, "disagree": 0}, "on_each_pair's_order": {"agree": 9, "disagree": 1}}, "PBEsol against r²SCAN": {"on_each_member's_sign": {"agree": 5, "disagree": 0}, "on_each_pair's_order": {"agree": 10, "disagree": 0}, "mean_difference": 0.028, "mean_absolute_difference_as_percent_of_the_mean_size": 2.0, "mean_absolute_difference_in_changes_between_members_as_percent_of_their_mean_size": 3.6}, "LAK against r²SCAN": {"on_each_member's_sign": {"agree": 5, "disagree": 0}, "on_each_pair's_order": {"agree": 9, "disagree": 1}, "mean_difference": -0.094, "mean_absolute_difference_as_percent_of_the_mean_size": 5.5, "mean_absolute_difference_in_changes_between_members_as_percent_of_their_mean_size": 5.3}, "HSE06 against r²SCAN": {"on_each_member's_sign": {"agree": 5, "disagree": 0}, "on_each_pair's_order": {"agree": 10, "disagree": 0}, "mean_difference": 0.04, "mean_absolute_difference_as_percent_of_the_mean_size": 4.6, "mean_absolute_difference_in_changes_between_members_as_percent_of_their_mean_size": 9.8}, "r²SCAN with spin–orbit coupling against r²SCAN": {"on_each_member's_sign": {"agree": 5, "disagree": 0}, "on_each_pair's_order": {"agree": 9, "disagree": 1}, "mean_difference": 0.088, "mean_absolute_difference_as_percent_of_the_mean_size": 12.4, "mean_absolute_difference_in_changes_between_members_as_percent_of_their_mean_size": 21.9}}}]}